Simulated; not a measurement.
{"formula": "Ba3CrSb2O9", "space_group": "P-3m1", "property": "magnetic moments under pressure", "method": {"name": "r²SCAN+U (U = 1 eV on Cr), from cells of slightly less and more volume with the shape and atoms relaxed, at 0 K", "program": "dft", "known_error": "In our tests of r²SCAN on three strongly magnetic metals, the net moment's fall with pressure was within 12% of the measured one in two of them, but three times too small in YFe₂, and in 29 crystals whose d ln m/d ln V was 1 or more, another meta-GGA found no magnetic order in half, and typically differed by a factor of two in the rest."}, "notes": ["The values leave out spin–orbit coupling.", "The remaining notes are on the crystal's structure and ground state.", "r²SCAN+U can choose the wrong magnetic order, or give one to a crystal that really has none."], "caution": "The crystal's structure or ground state is in some doubt; see the notes after the results.", "structure": {"cell": {"a": 5.797, "c": 7.109}, "sites": [["Ba", "1a", 0, 0, 0], ["Ba", "2d", "1/3", "2/3", 0.3382], ["Cr", "1b", 0, 0, 0.5], ["Sb", "2d", "1/3", "2/3", 0.8244], ["O", "3e", 0.5, 0, 0], ["O", "6i", 0.1673, 0.8327, 0.6679]], "relaxed_in": "r²SCAN+U (U = 1 eV on Cr)", "starting_structure": "a calculated one from the Alexandria database"}, "values": {"log_moment_slope_with_log_volume": 0.13, "hydrostatic_bulk_modulus_GPa": 150}, "ground_state": {"method": "r²SCAN+U", "program": "dft", "energy_above_hull_meV_per_atom": 40, "magnetic_order": "ferromagnetic"}, "notes_on_the_results": {"notes": ["With 2% less and more volume (steps of 0.02 in ln V), and the shape and atoms relaxed, in the same magnetic order, the pressure changes by +3.15 and −2.86 GPa, which is a bulk modulus of 150 GPa. Each 1% of volume changes a by 0.33% and c by 0.33%.", "The integral of the spin density's size, which is 0.25 μB per atom, changes by −0.25% when squeezed and by +0.28% when stretched, so d ln m/d ln V is 0.13. The net moment changes by −0.003 and +0.004 μB per formula unit.", "The remaining notes are on the crystal's structure and ground state.", "The ground state's Fermi level lies about 1.4 eV above a gap of about 0.4 eV, with 1 electron between them for every 15 atoms.", "The crystal comes out as a metal with its U, which suits insulators: a U favours moments, and an order of charges or orbitals that would open a gap can be missed."]}, "run_times": {"this_property": ["r²SCAN+U relaxation in a fixed cell, 5 runs (15 atoms, 525 k-points, spin-polarised): from 19 s (1 step) to 44 s (5 steps) on 16 vCPUs (AMD EPYC), summing to 2.9 min."]}}